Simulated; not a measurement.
{"formula": "Sm2Ru3Ge5", "space_group": "Ibam", "property": "Mössbauer parameters", "of": {"nucleus": "99Ru"}, "method": {"name": "r²SCAN", "program": "our DFT code", "known_error": "In our tests its isomer shifts missed 11 measured ones by 0.06 mm/s on average, of a range of 1.9."}, "notes": ["The parameters are for atoms at rest. Velocities are for the γ ray of 89.4 keV. The coupling is eQVzz, for the excited level's tabulated quadrupole moment Q of +231 mb (Stone, IAEA, INDC(NDS)-0833, 2021). A site's number counts its element's sites in the structure's order.", "The isomer shift is against Ru metal, from the density at the nucleus by a straight line that is fitted to the measured shifts of 11 sites. Four of those are complex ions, which we calculated in salts of our own choice. We haven't compared this nucleus's calculated couplings with measured ones. Any hyperfine field from the 4f moments of Sm is left out.", "The remaining notes are on the crystal's structure and ground state.", "Sm is calculated as trivalent, with its 4f electrons held in the core, so their moment and levels are left out. Its PAW file is pslibrary's, regenerated with an added f projector that was set by agreement with VASP."], "caution": "The crystal's structure or ground state is in some doubt; see the notes after the results.", "structure": {"cell": {"a": 9.889, "b": 12.436, "c": 5.812}, "sites": [["Sm", "8j", 0.2314, 0.3629, 0], ["Ru", "4a", 0, 0, 0.25], ["Ru", "8j", 0.093, 0.6462, 0], ["Ge", "4b", 0.5, 0, 0.25], ["Ge", "8g", 0, 0.2093, 0.25], ["Ge", "8j", 0.1719, 0.0904, 0]], "relaxed_in": "r²SCAN", "starting_structure": "a calculated one from the Materials Project"}, "values": {"sites": {"Ru1": {"isomer_shift_mm_per_s": -0.51, "quadrupole_coupling_mm_per_s": 0.48, "Vzz_1e21_V_per_m2": 6.24, "asymmetry": 0.67, "Vzz_axis": "along b (towards a neighbouring Ge)"}, "Ru2": {"isomer_shift_mm_per_s": -0.41, "quadrupole_coupling_mm_per_s": -0.34, "Vzz_1e21_V_per_m2": -4.37, "asymmetry": 0.61, "Vzz_axis": "towards a neighbouring Ge"}}, "mean_isomer_shift_mm_per_s": -0.45}, "ground_state": {"method": "r²SCAN", "program": "our DFT code", "energy_above_hull_meV_per_atom": 0, "magnetic_order_without_4f_moments": "none"}, "notes_on_the_results": {"notes": ["By Löwdin's projections, Ru1's d orbitals hold 7.47 electrons, and dxy + dx²−y² − (dxz + dyz)/2 − dz² is +0.11, with z along the axis of Vzz; Ru2's d orbitals hold 7.53 electrons, and dxy + dx²−y² − (dxz + dyz)/2 − dz² is −0.17, with z along the axis of Vzz. These counts move charge from anions to cations, so they compare only between sites with like neighbours, and to about 0.03 electron. A positive imbalance makes Vzz more positive, but uneven p orbitals, which aren't counted, often outweigh it.", "The remaining notes are on the crystal's structure and ground state.", "Learned potentials relaxed some other structures of this formula and put them higher, and DFT didn't calculate them, so one may still be lower."]}, "run_times": {"this_property": ["Our DFT code, r²SCAN single point with electric field gradients, 2 runs (20 atoms): 20 s (288 k-points) and 40 s (576 k-points) on 16 vCPUs (AMD EPYC).", "Our DFT code, r²SCAN single point (20 atoms, 288 k-points): 40 s on 16 vCPUs (AMD EPYC).", "Together these used 27 vCPU-minutes."]}}